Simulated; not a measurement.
{"formula": "Ca6RhAu5", "space_group": "Immm", "property": "Mössbauer parameters", "of": {"nucleus": "197Au"}, "method": {"name": "r²SCAN", "program": "dft", "known_error": "Those of linear gold(I) were 11 to 38% too small, and those of square-planar gold(III) up to 1.9 mm/s off, most of all where the measured one is near zero."}, "notes": ["Spin–orbit coupling is left out, which can move the gradients at and beside Au. In our tests it moved some heavy elements' by next to nothing, and Bi's in Bi₂Se₃ by over half.", "The line was fitted to shifts from −1.47 to +2.45 mm/s, so one outside that range may be further off."], "caution": "Some of these results are doubtful; see the notes after them.", "values": {"sites": {"Au1": {"isomer_shift_mm_per_s": null, "quadrupole_splitting_mm_per_s": -0.74, "Vzz_1e21_V_per_m2": -6.62, "asymmetry": 0.54, "Vzz_axis": "along b"}, "Au2": {"isomer_shift_mm_per_s": null, "quadrupole_splitting_mm_per_s": null}, "Au3": {"isomer_shift_mm_per_s": null, "quadrupole_splitting_mm_per_s": null}}}, "structure": {"cell": {"a": 5.035, "b": 7.207, "c": 15.08}, "sites": [["Ca", "4g", 0, 0.2405, 0], ["Ca", "8l", 0, 0.2551, 0.337], ["Rh", "2b", 0, 0.5, 0.5], ["Au", "2c", 0.5, 0.5, 0], ["Au", "4i", 0, 0, 0.1663], ["Au", "4j", 0.5, 0, 0.3335]], "relaxed_in": "r²SCAN", "starting_structure": "a calculated one from the Alexandria database"}, "ground_state": {"method": "r²SCAN", "program": "dft", "energy_above_hull_meV_per_atom": 45, "magnetic_order": "none"}, "notes_on_the_results": {"notes": ["The parameters are for atoms at rest. Velocities are for the γ ray of 77.3 keV. The splitting has the sign of eQVzz, for the ground level's tabulated quadrupole moment Q of +547 mb (Stone, IAEA, INDC(NDS)-0833, 2021). A site's number counts its element's sites in the structure's order.", "At Au1 the isomer shift comes out as +6.70 mm/s.", "At Au1, a coarser mesh of k-points changes the quadrupole splitting by 0.08 mm/s.", "At Au2 the isomer shift comes out as +6.58 mm/s.", "At Au2 the quadrupole splitting comes out as 0.32 mm/s in size. That isn't given as a value, since a coarser mesh of k-points changes it by 0.17 mm/s.", "At Au3 the isomer shift comes out as +6.78 mm/s.", "At Au3 the quadrupole splitting comes out as 0.28 mm/s in size. That isn't given as a value, since a coarser mesh of k-points changes it by 0.15 mm/s.", "By Löwdin's projections in the DFT code, Au1's d orbitals hold 9.71 electrons, and dxy + dx²−y² − (dxz + dyz)/2 − dz² is +0.01, with z along the axis of Vzz. These counts move charge from anions to cations, so they compare only between sites with like neighbours, and to about 0.03 electron. A positive imbalance makes Vzz more positive, but uneven p orbitals, which aren't counted, often outweigh it.", "The isomer shift is against a source in Pt, from the density at the nucleus by a straight line that is fitted to the measured shifts of 12 sites. It misses those by nearly a fifth of their range, so the shift isn't given as a value."]}, "run_times": {"this_property": ["r²SCAN single point with electric field gradients (12 atoms, 648 k-points): 2.1 min on 4 vCPUs (Intel Xeon).", "r²SCAN single point with electric field gradients on a coarser k-mesh as a check (12 atoms, 320 k-points): 88 s on 4 vCPUs (Intel Xeon).", "r²SCAN single point (12 atoms, 320 k-points): 15 s on 16 vCPUs (AMD EPYC).", "Together these used 18 vCPU-minutes."]}}